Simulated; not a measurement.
{"material": "amorphous Zn₅₉In₃₃Ga₈ oxide", "family": "amorphous oxide semiconductors", "design": {"base": "Zn", "second": "Ga", "second_percent": 8, "third": "In", "third_percent": 33, "fourth": null, "fourth_percent": 0}, "nominal_atomic_percent": {"Ga": 3.63, "In": 14.97, "O": 54.65, "Zn": 26.76}, "method": "One cell of this glass, which learned potentials quenched from the melt and DFT then relaxed. One cell's values scatter about the glass's. Springs kept the hot anions from pairing. So fast a quench leaves more disorder than a real glass has, and the composition may really crystallise or unmix. VASP then calculated the cells in r²SCAN+rVV10 at one k-point, without spin. A cell counts as relaxed if no force is over 0.15 eV/Å. A learned potential proposes how the ions follow a strain or a field, and directions in which it slides are pinned. That can leave one cell's modulus a fifth too high. The moduli are Voigt's averages, an upper bound. Neighbours are counted within 1.32 times the cation's usual distance to its three nearest anions, and their means are over the cations. The mean bond length averages each kind of bond's median. The formation energy is from the elements' crystals and molecules, whose runs had their own cutoff and k-meshes, with no correction. The electrons' responses are plain r²SCAN's. ε∞ is from our DFT code, by perturbation theory on a 3×3×3 mesh, with the cells as VASP had relaxed them. The ions' part of κ is VASP's, with Born charges from a finite field at one k-point. The spectrum is VASP's, of independent electrons on a 3×3×3 mesh, with the empty bands raised by HSE06's shift. Tauc's line is fitted where α is 30,000 to 200,000 per cm, and no gap is given where it ends well below the cells' lowest transitions. The index is at 633 nm, from our DFT code's ε∞, with that spectrum's dispersion.", "check_against_measurements": {"summary": "Against measurements on dense films and bulk glasses of oxides and oxynitrides, this method's mean error, and its root-mean-square error in a change, were: density 1% low and 5% (45 cases); Young's modulus 18% low and 21% (29 cases); index 1% high and 3% (34 cases); dielectric constant κ 3% low and 37% (76 cases); Tauc gap 13% low and 23% (31 cases, and 1 with no value). Over amorphous materials of all sorts, they were 1% high and 2% for 50 bond lengths, and 1% high and 13% for 53 coordination numbers. No formation energy or thermal conductivity was compared. Those cases had ε∞ from VASP's finite field at one k-point, so the index and κ with our DFT code's ε∞ haven't been compared with measurements.", "properties": {"density": {"bar": "met", "least_change_taken_as_resolved": "12%"}, "Young's modulus": {"bar": "missed, with an error in a change of 21% (23% among films), against a bar of 11% and 64% for predicting no change", "least_change_taken_as_resolved": "26%"}, "refractive index": {"bar": "missed, with an error in a change of 4.1% among films, against a bar of 3.5% and 19% for predicting no change", "least_change_taken_as_resolved": "7%"}, "dielectric constant κ": {"bar": "missed, with an error in a change of 37% (45% among films), against a bar of 15% and 90% for predicting no change", "least_change_taken_as_resolved": "57%"}, "mean bond length": {"bar": "missed, with an error in a change of 2.7% among films, against a bar of 2% and 22% for predicting no change", "least_change_taken_as_resolved": "4%"}, "mean coordination number": {"bar": "missed, with an error in a change of 13% (15% among films), against a bar of 10% and 69% for predicting no change", "least_change_taken_as_resolved": "17%"}}}, "atoms_in_the_cell": {"Ga": 3, "In": 15, "O": 54, "Zn": 27}, "density_g_per_cm3": 5.94, "youngs_modulus_gpa": 90.366, "mean_coordination": 4.556, "mean_bond_length_angstrom": 2.043, "formation_energy_ev_per_atom": -1.644, "static_dielectric_constant": 13.694, "refractive_index": 2.16, "bulk_modulus_gpa": 98.778, "shear_modulus_gpa": 33.53, "electronic_dielectric_constant": 4.318, "hse06_gap_between_levels_at_gamma_ev": 2.192, "failures": [], "structure_from_the_learned_potential": {"cubic_cell_side_angstrom": 10.87, "positions_angstrom": {"Ga": [[9.827, 1.257, 4.368], [3.96, 5.239, 5.593], [5.787, 10.291, 4.671]], "In": [[9.03, 8.575, 0.668], [4.896, 3.46, 0.432], [4.681, 2.547, 3.688], [9.625, 0.413, 9.698], [4.126, 0.525, 1.145], [10.359, 2.322, 1.694], [0.579, 5.834, 10.753], [0.724, 10.811, 6.824], [5.727, 4.193, 8.262], [0.612, 2.863, 9.065], [10.487, 4.051, 5.262], [7.335, 4.786, 5.352], [6.096, 7.739, 6.627], [10.86, 9.257, 3.454], [1.693, 6.883, 4.571]], "O": [[4.413, 0.083, 8.089], [5.242, 1.025, 5.256], [4.179, 2.839, 7.617], [7.222, 7.782, 0.212], [7.607, 5.125, 9.207], [3.328, 3.646, 4.992], [1.603, 1.319, 8.186], [3.673, 3.969, 2.187], [10.479, 10.584, 5.054], [1.608, 4.584, 9.467], [6.266, 2.596, 9.783], [0.801, 5.189, 3.892], [8.039, 7.857, 7.461], [5.447, 5.655, 6.614], [9.499, 2.279, 5.806], [4.42, 7.469, 1.637], [4.863, 5.186, 9.891], [6.892, 3.248, 6.784], [7.247, 6.932, 4.907], [9.951, 10.192, 7.961], [7.322, 0.572, 7.927], [4.47, 8.978, 5.595], [8.88, 1.252, 2.871], [0.904, 3.799, 6.917], [10.699, 6.639, 8.757], [2.048, 8.393, 3.13], [7.257, 9.591, 5.481], [8.902, 4.566, 3.718], [9.41, 2.459, 8.946], [4.544, 7.919, 8.431], [0.418, 4.238, 1.375], [0.662, 0.026, 2.352], [5.755, 1.883, 1.823], [8.482, 3.065, 1.006], [5.805, 9.357, 3.088], [2.534, 6.286, 6.49], [2.847, 9.902, 0.201], [5.428, 10.254, 10.793], [3.454, 2.039, 10.756], [2.227, 0.818, 5.609], [0.438, 2.443, 3.685], [0.265, 1.474, 10.787], [3.553, 0.855, 3.069], [6.219, 4.962, 1.322], [8.091, 10.862, 0.107], [2.112, 7.238, 10.48], [10.622, 9.442, 10.501], [1.697, 9.124, 7.602], [3.843, 6.387, 4.137], [9.148, 5.342, 6.413], [10.707, 7.756, 4.939], [10.175, 6.819, 1.177], [6.057, 4.115, 3.881], [8.956, 8.983, 2.679]], "Zn": [[1.125, 10.649, 0.504], [8.062, 3.421, 10.064], [9.095, 7.224, 5.759], [3.702, 10.744, 6.325], [8.222, 9.858, 7.159], [2.626, 8.195, 1.203], [4.138, 8.263, 3.527], [8.867, 6.18, 8.247], [8.396, 2.163, 7.319], [3.685, 6.595, 9.707], [1.872, 4.009, 2.75], [7.55, 8.434, 3.759], [3.149, 8.068, 7.09], [1.2, 5.53, 7.768], [0.381, 8.524, 8.883], [6.652, 6.042, 10.66], [7.532, 1.235, 1.513], [5.809, 8.714, 1.066], [2.496, 2.668, 6.485], [4.11, 9.583, 9.453], [4.781, 5.618, 2.518], [1.779, 0.926, 3.694], [5.715, 1.551, 7.103], [10.112, 5.509, 2.559], [6.552, 0.583, 9.744], [3.433, 1.572, 8.942], [7.492, 4.008, 2.437]]}}, "structure_relaxed_by_dft": {"cubic_cell_side_angstrom": 10.843, "positions_angstrom": {"Ga": [[9.802, 1.244, 4.385], [3.949, 5.212, 5.576], [5.766, 10.271, 4.626]], "In": [[9.024, 8.582, 0.632], [4.861, 3.448, 0.429], [4.651, 2.527, 3.682], [9.624, 0.432, 9.674], [4.14, 0.488, 1.157], [10.325, 2.296, 1.708], [0.561, 5.76, 10.738], [0.735, 10.737, 6.833], [5.711, 4.203, 8.244], [0.631, 2.867, 9.041], [10.453, 4.049, 5.262], [7.324, 4.782, 5.334], [6.088, 7.727, 6.615], [10.819, 9.233, 3.417], [1.687, 6.865, 4.555]], "O": [[4.403, 0.077, 8.049], [5.239, 1.041, 5.227], [4.161, 2.851, 7.596], [7.227, 7.771, 0.176], [7.568, 5.127, 9.183], [3.288, 3.623, 4.967], [1.608, 1.303, 8.178], [3.647, 3.935, 2.182], [10.49, 10.538, 5.032], [1.678, 4.57, 9.461], [6.237, 2.607, 9.769], [0.78, 5.181, 3.891], [8.026, 7.857, 7.442], [5.43, 5.652, 6.606], [9.451, 2.295, 5.796], [4.384, 7.424, 1.582], [4.823, 5.17, 9.878], [6.889, 3.267, 6.772], [7.216, 6.91, 4.889], [9.861, 10.357, 7.874], [7.261, 0.596, 7.894], [4.444, 8.957, 5.556], [8.821, 1.249, 2.901], [0.889, 3.779, 6.918], [10.681, 6.568, 8.787], [2.028, 8.379, 3.103], [7.225, 9.559, 5.451], [8.866, 4.536, 3.707], [9.395, 2.502, 8.952], [4.556, 7.889, 8.406], [0.393, 4.219, 1.38], [0.625, 0.05, 2.319], [5.737, 1.872, 1.834], [8.459, 3.033, 1.016], [5.773, 9.333, 3.036], [2.525, 6.271, 6.468], [2.851, 9.866, 0.182], [5.429, 10.229, 10.754], [3.439, 1.999, 10.75], [2.2, 0.802, 5.597], [0.443, 2.443, 3.685], [0.277, 1.504, 10.764], [3.551, 0.795, 3.078], [6.199, 4.937, 1.32], [8.094, 10.81, 0.109], [2.042, 7.266, 10.389], [10.632, 9.443, 10.453], [1.703, 9.061, 7.622], [3.822, 6.376, 4.118], [9.135, 5.354, 6.398], [10.686, 7.745, 4.912], [10.19, 6.837, 1.186], [6.004, 4.117, 3.887], [8.918, 8.974, 2.645]], "Zn": [[1.159, 10.676, 0.481], [8.045, 3.441, 10.059], [9.084, 7.24, 5.759], [3.704, 10.747, 6.286], [8.191, 9.87, 7.112], [2.59, 8.173, 1.191], [4.124, 8.242, 3.495], [8.853, 6.181, 8.237], [8.387, 2.162, 7.333], [3.652, 6.578, 9.678], [1.851, 3.971, 2.777], [7.533, 8.389, 3.728], [3.171, 8.054, 7.043], [1.205, 5.513, 7.751], [0.693, 8.359, 9.102], [6.621, 6.034, 10.642], [7.509, 1.2, 1.518], [5.798, 8.67, 1.035], [2.471, 2.645, 6.476], [4.112, 9.558, 9.41], [4.772, 5.588, 2.522], [1.765, 0.893, 3.683], [5.703, 1.581, 7.072], [10.064, 5.508, 2.559], [6.541, 0.595, 9.712], [3.436, 1.564, 8.925], [7.448, 3.954, 2.442]]}}, "run_times": ["r²SCAN response to a field in our DFT code, 4 runs (97 to 104 atoms): 27 to 40 s each on one H100."]}